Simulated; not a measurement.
{"formula": "FeNi3Rh", "space_group": "Cmcm", "property": "electric field gradients and quadrupole couplings", "method": {"name": "r²SCAN", "program": "our DFT code", "known_error": "In our tests on 74 crystals, none a known magnet or with a U, 83 quadrupole couplings lay typically 10% from the measured ones, but small ones can be far off, and in four salts with nearly degenerate d orbitals Fe's Mössbauer splittings were mostly 1.6 to 3 times too large."}, "notes": ["The gradients are for atoms at rest. Vzz is the tensor's principal value of largest size. A coupling is the size of eQVzz/h, for the isotope's tabulated quadrupole moment Q (Stone, IAEA, INDC(NDS)-0833, 2021). A site's number counts its element's sites in the structure's order.", "The gradients are those of the magnetic state, whose order, uneven filling of the orbitals or slight distortion can give a site a gradient or an asymmetry that the structure's symmetry forbids. Where it makes a site's atoms differ, the largest is given. An NQR line leaves out the hyperfine field of that order, which would split it.", "The remaining notes are on the crystal's structure and ground state.", "r²SCAN puts the magnetic metals Cr, Fe and Co too low in energy beside many of their compounds, so one that has been made can seem unstable, most of all where that element is among its competing phases.", "r²SCAN can give a metal moments that are too large, or that the real one lacks, and can choose the wrong order."], "caution": "Some of these results are doubtful; see the notes after them.", "values": {"sites": {"Fe": {"Vzz_1e21_V_per_m2": 2.13, "asymmetry": 0.35}, "Ni1": {"Vzz_1e21_V_per_m2": 0.49, "asymmetry": 0.81, "Vzz_axis": "along a (towards a neighbouring Ni)", "isotope": "61Ni", "quadrupole_coupling_size_MHz": 1.92, "highest_NQR_line_MHz": 1.06}, "Ni2": {"Vzz_1e21_V_per_m2": 1.59, "asymmetry": 0.64, "Vzz_axis": "along a (towards a neighbouring Ni)", "isotope": "61Ni", "quadrupole_coupling_size_MHz": 6.23, "highest_NQR_line_MHz": 3.32}, "Ni3": {"Vzz_1e21_V_per_m2": -1.2, "asymmetry": 0.98, "isotope": "61Ni", "quadrupole_coupling_size_MHz": 4.69, "highest_NQR_line_MHz": 2.7}, "Rh": {"Vzz_1e21_V_per_m2": 4.22, "asymmetry": 0.32}}}, "structure": {"cell": {"a": 2.625, "b": 21.779, "c": 4.084}, "sites": [["Fe", "4c", 0, 0.13, 0.25], ["Ni", "4c", 0, 0.5338, 0.25], ["Ni", "4c", 0, 0.7352, 0.25], ["Ni", "4c", 0, 0.9389, 0.25], ["Rh", "4c", 0, 0.3357, 0.25]], "relaxed_in": "r²SCAN", "starting_structure": "a calculated one from the Alexandria database"}, "ground_state": {"method": "r²SCAN", "program": "our DFT code", "energy_above_hull_meV_per_atom": 95, "magnetic_order": "ferromagnetic"}, "notes_on_the_results": {"notes": ["At Ni1, a coarser mesh of k-points changes the gradient by 6%.", "By Löwdin's projections, Ni1's d orbitals hold 8.81 electrons, and dxy + dx²−y² − (dxz + dyz)/2 − dz² is +0.01, with z along the axis of Vzz; Ni2's d orbitals hold 8.77 electrons, and dxy + dx²−y² − (dxz + dyz)/2 − dz² is +0.01, with z along the axis of Vzz; Ni3's d orbitals hold 8.80 electrons, and dxy + dx²−y² − (dxz + dyz)/2 − dz² is −0.04, with z along the axis of Vzz. These counts move charge from anions to cations, so they compare only between sites with like neighbours, and to about 0.03 electron. A positive imbalance makes Vzz more positive, but uneven p orbitals, which aren't counted, often outweigh it.", "The gradient at Ni1, Ni2 and Ni3 is less sure than the known error says. In our repeats of gradients over 0.3 × 10²¹ V/m² that passed our other checks, our DFT code's and VASP's sizes differed by over a quarter at 17 of 48 sites of Ni and 12 of 44 of Ir, against 4% of all others.", "At Fe and Rh, a coarser mesh of k-points may change the gradient by up to a quarter, or by 0.04 × 10²¹ V/m² where it is small.", "Where the asymmetry is near 1, Vzz's sign and axis say little.", "The remaining notes are on the crystal's structure and ground state.", "The ground state leaves out spin–orbit coupling, which is strong on Rh, and can change or remove the moments, and with them the order and any gap."]}, "run_times": {"this_property": ["Our DFT code, r²SCAN single point with electric field gradients, 2 runs (10 atoms, spin-polarised): 2.9 min (2,000 k-points) and 5.8 min (4,800 k-points) on 16 vCPUs (Intel Xeon).", "Our DFT code, r²SCAN single point (10 atoms, 800 k-points, spin-polarised): 2.0 min on 16 vCPUs (Intel Xeon).", "Together these used 2.9 vCPU-hours."]}}